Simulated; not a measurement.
{"formula": "SrPd3Ge", "space_group": "Imma", "property": "Bader charges", "method": {"name": "r²SCAN, with Bader's analysis of the density", "program": "our DFT code", "known_error": "In our tests on over 100 crystals, our DFT code's and VASP's mean charges of an element differed by 0.01 e in the median, and by about 0.3 e at most, in perchlorates, where our DFT code's match a calculation with all the electrons."}, "notes": ["Sites are numbered by element in the order of the structure's list, and are given only where an element's atoms differ by 0.05 e or more.", "A Bader charge is not an oxidation state: in a salt it's usually smaller, and in an alloy it also counts how the atoms share the space.", "Our own script averages the atoms' charges, and gives any maximum of the density on a bond between two like atoms of a non-metal or metalloid to those atoms.", "Electrons between the atoms, as in an electride, count as an atom's unless the density has a maximum there."], "structure": {"cell": {"a": 5.638, "b": 9.077, "c": 8.122}, "sites": [["Sr", "4e", 0, 0.25, 0.4595], ["Pd", "4e", 0, 0.25, 0.8753], ["Pd", "8g", 0.25, 0.519, 0.25], ["Ge", "4a", 0, 0, 0]], "relaxed_in": "r²SCAN", "starting_structure": "a calculated one from the Alexandria database"}, "values": {"mean_charges_e": {"Sr": 1.45, "Pd": -0.54, "Ge": 0.16}, "charges_of_unlike_sites_e": {"Pd1": -0.46, "Pd2": -0.57}, "mean_basin_volumes_Å3": {"Sr": 19.4, "Pd": 22.4, "Ge": 17.4}}, "ground_state": {"method": "r²SCAN", "program": "our DFT code", "energy_above_hull_meV_per_atom": 54, "magnetic_order": "none"}, "notes_on_the_results": {"notes": ["The remaining notes are on the crystal's structure and ground state.", "The crystal lies 54 meV per atom above another structure of this formula, one built by analogy with a form of SrPd₃P, in space group I4_1md."]}, "run_times": {"this_property": ["Our DFT code, r²SCAN single point with Bader charges (10 atoms, 500 k-points): 39 s on 4 vCPUs (AMD EPYC)."]}}